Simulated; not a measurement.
{"formula": "C5H7BrO2Pd", "space_group": "P-1", "property": "relaxed structure and formation energy", "method": {"name": "r²SCAN+rVV10", "program": "dft", "known_error": "On molecular and organic crystals with hydrogen in our tests, none with a Hubbard U, it put 14 formation energies 0.1 eV per atom below their measured enthalpies, and made volumes 5% too small, on average. Its competing phases and elements may have used any of our builds. Put on one zero, their energies agreed within 0.13 meV per atom in nine of ten, but about one magnetic run in fifty ended in another state."}, "notes": ["The hull is built from a list of measured and predicted phases of these elements, in the same method. Most of those were relaxed by a learned potential and then loosely by DFT, which in a few left the potential's cell as it was.", "In our tests the cohesive energies of 22 transition metals missed by 0.4 eV per atom on average, and a compound carries its elements' errors in proportion.", "The formation energy leaves out zero-point energy, which matters with so much hydrogen.", "The cohesive energy is relative to free atoms, and not to free molecules.", "An organic compound can lie far above the hull and still keep, since its bonds change only over high barriers.", "The groups are judged by their atoms' distances, and leave out bonds to metals.", "A label such as H1 counts that element's sites, in the structure's order.", "Our list of phases has no other structure of this formula, so none was compared.", "In a crystal of molecules, the gap in r²SCAN+rVV10 was typically 35 to 45% narrower than by G₀W₀ in our tests."], "structure": {"cell": {"a": 4.87, "b": 6.051, "c": 12.05, "alpha": 84.97, "beta": 80.33, "gamma": 85.82}, "sites": [["Pd", "2i", 0.1592, 0.1031, 0.1075], ["H", "2i", 0.0692, 0.3951, 0.2728], ["H", "2i", 0.2183, 0.5144, 0.5571], ["H", "2i", 0.2594, 0.2866, 0.4684], ["H", "2i", 0.4187, 0.9422, 0.2669], ["H", "2i", 0.436, 0.271, 0.5857], ["H", "2i", 0.3676, 0.7477, 0.8753], ["H", "2i", 0.4077, 0.5073, 0.1032], ["C", "2i", 0.0121, 0.0245, 0.6415], ["C", "2i", 0.2309, 0.0517, 0.2769], ["C", "2i", 0.2396, 0.2803, 0.2404], ["C", "2i", 0.2466, 0.3351, 0.5541], ["C", "2i", 0.4295, 0.3411, 0.1433], ["O", "2i", 0.0048, 0.2465, 0.6255], ["O", "2i", 0.1999, 0.9028, 0.5967], ["Br", "2i", 0.1225, 0.2246, 0.9048]], "relaxed_in": "r²SCAN+rVV10", "before_relaxation": {"source": "a measured one from the Crystallography Open Database", "space_group": "P-1", "cell": {"a": 5.03, "b": 5.996, "c": 12.244, "alpha": 85.41, "beta": 80.89, "gamma": 86.16}, "sites": [["Pd", "2i", 0.148, 0.1061, 0.1058], ["H", "2i", 0.103, 0.376, 0.26], ["H", "2i", 0.222, 0.485, 0.55], ["H", "2i", 0.263, 0.279, 0.493], ["H", "2i", 0.375, 0.943, 0.267], ["H", "2i", 0.395, 0.295, 0.596], ["H", "2i", 0.414, 0.745, 0.862], ["H", "2i", 0.423, 0.472, 0.105], ["C", "2i", 0.024, 0.0177, 0.6471], ["C", "2i", 0.2128, 0.0564, 0.2723], ["C", "2i", 0.2315, 0.284, 0.2373], ["C", "2i", 0.2538, 0.3232, 0.557], ["C", "2i", 0.4156, 0.3448, 0.1431], ["O", "2i", 0.0159, 0.2392, 0.6271], ["O", "2i", 0.2056, 0.8912, 0.6077], ["Br", "2i", 0.1335, 0.2186, 0.9053]]}}, "values": {"formation_energy_eV_per_atom": -0.304, "energy_above_hull_meV_per_atom": 204, "cohesive_energy_eV_per_atom": 4.46, "band_gap_eV": 2.46, "gap_is_direct": false, "least_direct_gap_eV": 2.53, "density_g_per_cm3": 2.72, "volume_Å3_per_atom": 10.88, "magnetic_order": "none", "covalent_groups_of_non_metals_per_formula_unit": {"C5H7O2": 1}, "dimensions_of_bonding": 0, "is_polar": false, "nearest_neighbours_Å": {"H–C": 1.08, "C–O": 1.21, "Pd–C": 2.11, "Pd–Br": 2.52}, "neighbours": {"Pd": "3 C (1 at 2.11, 1 at 2.12 and 1 at 2.14 Å) and 2 Br at 2.52 Å", "H1, H2, H3, H4, H5, H6 and H7": "1 C at 1.08 to 1.09 Å", "C1": "2 O at 1.21 and 1.34 Å (124° apart) and 1 C at 1.48 Å", "C2 and C3": "1 H at 1.09 Å, 2 C at 1.40 to 1.48 Å (C–C–C 118 to 119°) and 1 Pd at 2.11 to 2.12 Å", "C4": "3 H at 1.09 Å and 1 O at 1.44 Å", "C5": "2 H at 1.08 and 1.09 Å (117° apart), 1 C at 1.40 Å and 1 Pd at 2.14 Å (C–C–Pd 70°)", "O1": "2 C at 1.34 and 1.44 Å (115° apart)", "O2": "1 C at 1.21 Å", "Br": "2 Pd at 2.52 Å (91° apart)"}, "shortest_distances_of_other_pairs_Å": {"Pd–Pd": 3.59}, "lowest_mixture_of_other_formulas": [{"formula": "(H3O)Br·2H2O", "space_group": "Cc", "share_of_atoms": 0.458, "formation_energy_eV_per_atom": -0.978, "structure_is_from": "the Materials Project"}, {"formula": "C", "share_of_atoms": 0.276}, {"formula": "CH4", "space_group": "I-43m", "share_of_atoms": 0.182, "formation_energy_eV_per_atom": -0.258, "structure_is_from": "the Materials Project"}, {"formula": "Pd", "share_of_atoms": 0.052}, {"formula": "PdBr2", "space_group": "P2_1/c", "share_of_atoms": 0.031, "formation_energy_eV_per_atom": -0.4, "structure_is_by_analogy": true}], "energy_above_that_mixture_meV_per_atom": 204}, "measured": ["Measured at 100 K: a = 5.030 Å, b = 5.996 Å, c = 12.244 Å, α = 85.41°, β = 80.89° and γ = 86.16° (Guo et al., Organometallics, 2007; COD 4073354). The relaxed volume is 4.1% smaller. In the measured cell, the relaxed fractional coordinates put every atom but H within 0.16 Å of its measured place, and every H within 0.31 Å. A measured place of H is often rough, above all where it was found with X-rays, which hardly see H and put it too near the atom that it is bonded to.", "Measured: volume 11.34 Å³/atom (100 K, diffraction)."], "notes_on_the_results": {"notes": ["DFT reaches this structure both by itself and after a learned potential has taken the relaxation's first steps. No distortion of lower symmetry was looked for, except any that an order of spins or orbitals brings, so the crystal may be unstable against one.", "The strongest bonds, judged by their lengths, form separate Pd₂H₁₄C₁₀O₄Br₂ groups, and the shortest contact between those is H–H at 2.28 Å. Between atoms other than H it is C–O at 3.19 Å.", "The formation energy is relative to fcc Pd (ferromagnetic in r²SCAN+rVV10, unlike the real metal; the moments lower that metal by about 10 meV per Pd atom), H₂ molecules, graphite, O₂ molecules and solid Br₂.", "No moments survive from a start with parallel spins.", "The band gap is indirect, from the zone-boundary point k = (0, 0.5, 0) to a point near k = (−0.12, 0.16, 0.13). The least direct gap lies at a point near k = (−0.11, 0.18, 0.04). Here k is in the reciprocal axes of the conventional cell."]}, "run_times": {"relaxation_and_ground_state": ["The learned potential PET-MAD, first guess at the structure, which DFT may not use (32 atoms): 16 s on 4 vCPUs (Intel Xeon).", "r²SCAN+rVV10 single point, 2 runs (32 atoms, spin-polarised): 10 s (30 k-points) and 11 s (32 k-points) on 16 vCPUs (AMD EPYC).", "r²SCAN+rVV10 relaxation, 5 runs (32 atoms): from 9 s (32 k-points, 2 steps) to 33 s (30 k-points, 16 steps) on 16 vCPUs (AMD EPYC), summing to 98 s.", "r²SCAN+rVV10 single point with band energies, 3 runs (32 atoms, 32 k-points): from 9 s (bands at 31 k-points) to 15 s (bands at 134 k-points) on 16 vCPUs (AMD EPYC), summing to 34 s.", "Together these used 42 vCPU-minutes."]}}